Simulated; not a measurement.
{"material": "amorphous AlNbO₄ on monolayer WSe₂", "family": "amorphous insulators on monolayer channels", "design": {"channel": "WSe2", "host": "Nb", "guest": "Al", "share": 0.5, "nitrogen": 0}, "what": "one periodic stack of amorphous AlNbO₄ and monolayer WSe₂, with two interfaces", "formula": "Al21Nb21W12H8O88Se24", "method": "A stack is periodic, with one perfect trigonal prismatic sheet of 12 formula units between the two faces of a film of the insulator. The film was melted and quenched alone by the learned potential PET-MAD, with every mass set to 25 u, and four hydrogens on each face, which extra anions balance (two H₂O in an oxide). Restraints kept it within 21 Å, the anions apart, and each hydrogen on an anion near its face. That potential, with D3's dispersion, laid the sheet on the film and set the stack's height. Then r²SCAN+rVV10 relaxed its atoms for up to about eight steps at Γ, and r²SCAN at one other k-point lined up the sheet and the film's middle by the potentials at their atoms. The insulator's edges are medians over 6 cells of the glass alone, which PET-MAD quenched and r²SCAN relaxed. They are from PBE0 with 1/ε∞ of exact exchange, in one snapshot of PET-MAD's zero-point and 300 K vibrations. The sheet is cut from the 2H crystal, as r²SCAN+rVV10 relaxes that. Its edges are the free sheet's in HSE06, each moved as spin–orbit coupling moves r²SCAN's. The code is our DFT code, but for the crystal, the spin–orbit shifts and the glass's ε∞, which are VASP's.", "check_against_measurements": {"summary": "This method failed its check, against 20 barriers for holes by photoemission on MoS₂ and WS₂ of one or more layers. A change of insulator was 1.31 eV off (root mean square), where 0.5 was allowed and predicting no change gives 1.28. The values were 1.0 eV off, and the worst, one each of TiO₂ and ZnO, 2.5 eV. Three changes of channel on silica were 0.95 eV off, against 0.57. Six conduction edges by internal photoemission were from 0.4 eV too low to 1.4 eV too high. These figures are from before hydrogen was tethered to the anions in the melt. The channel's gap, which the barrier for electrons subtracts, is unchecked, as are the density, the permittivity and the bonds.", "properties": {}}, "caveats": ["The barriers rest on the dipoles of the film's faces, which the potential and the assumed amount of hydrogen set, and the standard errors leave that out. The potential feels no long-range field, and nothing keeps a film unpolarised. So a stack's barriers are for the film's middle, between faces whose own can differ by 2 eV. An insulator that is grown on a sheet may meet it quite differently, and its screening of the sheet's gap isn't included.", "A stack has a gap if r²SCAN gives it over 0.3 eV at its one k-point. The others are averaged in, and the mean is unsound if they are the majority.", "By our own rule, a cell is partly crystallised if its cations' strongest Bragg peak is over half a perfect crystal's. Glassy ones have 0.15 to 0.4 of it, and some lie between.", "The hybrid's gaps of these glasses can miss those of real films by about 2 eV either way. Silica's is 9.9 eV against a measured 8.9 (Afanas'ev and Stesmans, 2000).", "The quick quench leaves defects in some films, such as molecules of water, or silicon with under four anions."], "this_stack": {"electron_barrier_ev": 0.217, "hole_barrier_ev": 3.887, "r2scan_gap_at_one_k_point_ev": 1.368}, "mean_of_all_stacks": {"electron_barrier_ev": 0.143, "hole_barrier_ev": 3.961, "percent_with_a_gap": 93.75}, "partly_crystallised": false, "strongest_bragg_peak_of_the_cations": 0.23, "closest_pair_across_without_hydrogen": {"atoms": "Se–O", "angstrom": 2.97}, "hydrogens_on_no_anion": 0, "oxygens_with_two_or_more_hydrogens": 0, "quench_ps": 13.8, "structure_from_learned_potential": {"lattice_angstrom": [[11.424, 0.0, 0.0], [-5.712, 9.894, 0.0], [0.0, 0.0, 27.107]], "sites_fractional": [["W", 0.174, 0.6856, 0.0624], ["Se", 0.8423, 0.3536, 1.0], ["Se", 0.8397, 0.351, 0.1229], ["W", 0.3405, 0.0184, 0.0617], ["Se", 0.0078, 0.6851, 0.0011], ["Se", 0.0066, 0.6846, 0.1238], ["W", 0.174, 0.1845, 0.0622], ["Se", 0.8407, 0.8508, 0.0005], ["Se", 0.8394, 0.8514, 0.123], ["W", 0.3399, 0.5177, 0.0618], ["Se", 0.0071, 0.1847, 0.0012], ["Se", 0.0061, 0.1843, 0.123], ["W", 0.5069, 0.8521, 0.0611], ["Se", 0.1737, 0.519, 0.0009], ["Se", 0.1735, 0.5177, 0.1234], ["W", 0.5069, 0.3511, 0.0618], ["Se", 0.1732, 0.0177, 0.0008], ["Se", 0.1739, 0.0181, 0.1235], ["W", 0.6737, 0.6843, 0.0616], ["Se", 0.3406, 0.3516, 0.0008], ["Se", 0.3406, 0.3514, 0.1232], ["W", 0.8397, 0.0178, 0.0616], ["Se", 0.5069, 0.6839, 0.0001], ["Se", 0.5065, 0.6847, 0.1221], ["W", 0.6737, 0.1863, 0.0605], ["Se", 0.3395, 0.8511, 0.0003], ["Se", 0.342, 0.8526, 0.1232], ["W", 0.8409, 0.5184, 0.0619], ["Se", 0.5062, 0.1851, 0.9997], ["Se", 0.5079, 0.1849, 0.1228], ["W", 0.0073, 0.8513, 0.0622], ["Se", 0.6743, 0.5178, 0.0007], ["Se", 0.6737, 0.5181, 0.1231], ["W", 0.007, 0.3519, 0.0619], ["Se", 0.6741, 0.0183, 0.9995], ["Se", 0.6733, 0.0207, 0.1213], ["O", 0.2042, 0.4469, 0.3375], ["O", 0.6463, 0.8692, 0.7396], ["Nb", 0.8853, 0.0185, 0.4138], ["Al", 0.2129, 0.6417, 0.7329], ["O", 0.1361, 0.1552, 0.6214], ["Nb", 0.1293, 0.6411, 0.4107], ["Nb", 0.71, 0.7997, 0.7902], ["Nb", 0.3166, 0.2555, 0.6323], ["O", 0.0084, 0.091, 0.5391], ["O", 0.7792, 0.063, 0.2935], ["O", 0.7913, 0.4522, 0.4712], ["Al", 0.1774, 0.5832, 0.5288], ["Al", 0.8407, 0.4872, 0.5334], ["O", 0.3881, 0.3663, 0.8046], ["Al", 0.9601, 0.1341, 0.2961], ["O", 0.0795, 0.6411, 0.3437], ["Al", 0.3269, 0.7457, 0.6297], ["O", 0.8302, 0.1398, 0.7398], ["O", 0.8136, 0.7477, 0.8462], ["Nb", 0.4329, 0.9744, 0.4093], ["O", 0.3247, 0.3309, 0.7034], ["O", 0.6854, 0.605, 0.4265], ["O", 0.9528, 0.9866, 0.6779], ["O", 0.5761, 0.5488, 0.6917], ["O", 0.893, 0.5438, 0.2665], ["Nb", 0.1511, 0.3376, 0.4003], ["O", 0.7467, 0.4994, 0.8036], ["Nb", 0.6814, 0.0328, 0.7026], ["O", 0.5544, 0.3242, 0.7338], ["Al", 0.8123, 0.2839, 0.6138], ["O", 0.0024, 0.9771, 0.4439], ["Nb", 0.7019, 0.5233, 0.7406], ["O", 0.1865, 0.6437, 0.6665], ["O", 0.0261, 0.5892, 0.5369], ["O", 0.7431, 0.9964, 0.6446], ["Nb", 0.4951, 0.5551, 0.4377], ["O", 0.3078, 0.6676, 0.5719], ["O", 0.3507, 0.8998, 0.6518], ["Nb", 0.4705, 0.5378, 0.8373], ["O", 0.7671, 0.9877, 0.4667], ["O", 0.5901, 0.6032, 0.7785], ["O", 0.5866, 0.1861, 0.4344], ["Nb", 0.9787, 0.2383, 0.5204], ["O", 0.757, 0.3617, 0.5743], ["O", 0.9213, 0.9526, 0.7752], ["O", 0.8679, 0.8721, 0.5893], ["Al", 0.5567, 0.205, 0.6911], ["O", 0.4017, 0.1629, 0.6604], ["O", 0.5389, 0.0128, 0.3525], ["Nb", 0.4933, 0.6417, 0.576], ["O", 0.0242, 0.3361, 0.9001], ["O", 0.3542, 0.45, 0.6228], ["O", 0.8512, 0.5496, 0.9041], ["O", 0.9224, 0.6706, 0.6347], ["Al", 0.8195, 0.6997, 0.5931], ["O", 0.7062, 0.2716, 0.3034], ["O", 0.9957, 0.6827, 0.4423], ["O", 0.8388, 0.6464, 0.3555], ["O", 0.2539, 0.2555, 0.3867], ["O", 0.1833, 0.1969, 0.897], ["Al", 0.3857, 0.3346, 0.515], ["Al", 0.0645, 0.6598, 0.2806], ["Nb", 0.7632, 0.2833, 0.4346], ["O", 0.3016, 0.5012, 0.8647], ["O", 0.7781, 0.9934, 0.8289], ["O", 0.3683, 0.4947, 0.2461], ["Nb", 0.1975, 0.4541, 0.2715], ["Al", 0.3331, 0.2067, 0.4299], ["O", 0.498, 0.9403, 0.4674], ["O", 0.7794, 0.8624, 0.3767], ["O", 0.6249, 0.491, 0.308], ["O", 0.1067, 0.8712, 0.7101], ["Al", 0.6989, 0.1296, 0.3316], ["Al", 0.8218, 0.5724, 0.421], ["O", 0.796, 0.177, 0.3875], ["O", 0.0385, 0.5714, 0.7395], ["O", 0.8915, 0.1921, 0.5876], ["O", 0.3009, 0.7998, 0.3918], ["O", 0.1088, 0.8951, 0.5213], ["O", 0.6922, 0.2012, 0.661], ["O", 0.2945, 0.8111, 0.7522], ["O", 0.585, 0.5218, 0.8805], ["O", 0.8336, 0.2528, 0.4949], ["O", 0.3161, 0.0932, 0.7539], ["O", 0.7981, 0.4271, 0.3836], ["O", 0.1007, 0.8159, 0.2573], ["Nb", 0.7644, 0.4545, 0.3141], ["O", 0.22, 0.6614, 0.4719], ["Al", 0.962, 0.8823, 0.7231], ["O", 0.2948, 0.4649, 0.4373], ["O", 0.6406, 0.6312, 0.5964], ["O", 0.5677, 0.7423, 0.8371], ["O", 0.5817, 0.8089, 0.5468], ["Al", 0.7434, 0.9094, 0.2628], ["Nb", 0.6871, 0.6722, 0.3482], ["O", 0.0583, 0.277, 0.2601], ["Nb", 0.4116, 0.5335, 0.6875], ["Al", 0.0955, 0.0288, 0.5011], ["O", 0.3304, 0.0602, 0.413], ["O", 0.436, 0.511, 0.5223], ["Nb", 0.143, 0.321, 0.8655], ["Al", 0.0169, 0.7292, 0.5084], ["O", 0.8133, 0.7259, 0.7375], ["Nb", 0.9255, 0.0353, 0.6163], ["O", 0.0562, 0.2397, 0.8063], ["O", 0.4663, 0.3633, 0.456], ["O", 0.9564, 0.4159, 0.6426], ["O", 0.2483, 0.1821, 0.4887], ["Al", 0.3831, 0.2679, 0.7536], ["Nb", 0.9836, 0.5688, 0.6725], ["Al", 0.7543, 0.5717, 0.8614], ["O", 0.5382, 0.7233, 0.4554], ["O", 0.403, 0.2808, 0.5723], ["O", 0.6482, 0.8883, 0.2118], ["Nb", 0.2963, 0.9449, 0.7139], ["O", 0.0577, 0.4521, 0.4119], ["O", 0.9295, 0.9849, 0.2618], ["O", 0.687, 0.7532, 0.2894], ["O", 0.5004, 0.584, 0.3685], ["O", 0.0243, 0.2165, 0.4506], ["O", 0.5272, 0.0533, 0.7226], ["O", 0.8471, 0.6494, 0.5349], ["O", 0.4538, 0.6979, 0.6465], ["O", 0.1216, 0.4056, 0.5314], ["O", 0.7971, 0.4764, 0.6996], ["Al", 0.6001, 0.8772, 0.4866], ["O", 0.1556, 0.5838, 0.2539], ["Al", 0.9115, 0.0993, 0.7868], ["O", 0.3203, 0.5725, 0.7381], ["O", 0.0009, 0.1499, 0.3581], ["H", 0.4441, 0.493, 0.2613], ["H", 0.5822, 0.7968, 0.2036], ["H", 0.1913, 0.8897, 0.2607], ["H", 0.9777, 0.9352, 0.2601], ["H", 0.8972, 0.5014, 0.8956], ["H", 0.7096, 0.005, 0.8448], ["H", 0.9093, 0.8096, 0.8444], ["H", 0.1639, 0.1527, 0.9287]]}, "structure_after_r2scan": {"lattice_angstrom": [[11.424, 0.0, 0.0], [-5.712, 9.894, 0.0], [0.0, 0.0, 27.107]], "sites_fractional": [["W", 0.1974, 0.6811, 0.0684], ["Se", 0.8649, 0.3494, 0.0057], ["Se", 0.8637, 0.3475, 0.1294], ["W", 0.3642, 0.0142, 0.0679], ["Se", 0.0314, 0.6811, 0.0065], ["Se", 0.0303, 0.6804, 0.1301], ["W", 0.1976, 0.181, 0.0679], ["Se", 0.8639, 0.8463, 0.0061], ["Se", 0.8633, 0.8475, 0.1295], ["W", 0.3635, 0.5136, 0.068], ["Se", 0.0302, 0.1809, 0.0065], ["Se", 0.03, 0.1804, 0.1292], ["W", 0.5309, 0.8483, 0.0677], ["Se", 0.1974, 0.5148, 0.0064], ["Se", 0.1967, 0.5129, 0.1297], ["W", 0.5306, 0.3478, 0.0679], ["Se", 0.1968, 0.0132, 0.0065], ["Se", 0.1975, 0.0143, 0.1296], ["W", 0.6971, 0.6804, 0.0679], ["Se", 0.3643, 0.3482, 0.0062], ["Se", 0.3639, 0.3471, 0.1296], ["W", 0.8637, 0.0138, 0.0674], ["Se", 0.5303, 0.6805, 0.0063], ["Se", 0.5304, 0.6808, 0.1291], ["W", 0.6982, 0.1824, 0.067], ["Se", 0.3634, 0.8471, 0.0064], ["Se", 0.3648, 0.848, 0.1298], ["W", 0.8642, 0.5146, 0.0679], ["Se", 0.53, 0.1813, 0.006], ["Se", 0.5316, 0.1811, 0.1292], ["W", 0.0304, 0.8469, 0.0682], ["Se", 0.6972, 0.5141, 0.0063], ["Se", 0.6973, 0.514, 0.1297], ["W", 0.0301, 0.3477, 0.0677], ["Se", 0.6973, 0.0144, 0.0056], ["Se", 0.6987, 0.0169, 0.1283], ["O", 0.1973, 0.4458, 0.334], ["O", 0.6435, 0.8695, 0.7377], ["Nb", 0.8777, 0.0203, 0.4111], ["Al", 0.21, 0.6432, 0.7316], ["O", 0.1344, 0.1571, 0.6179], ["Nb", 0.1212, 0.6412, 0.4082], ["Nb", 0.7084, 0.7999, 0.7883], ["Nb", 0.3149, 0.258, 0.6296], ["O", 0.9979, 0.0876, 0.5361], ["O", 0.7677, 0.0658, 0.2929], ["O", 0.7819, 0.4531, 0.47], ["Al", 0.171, 0.5814, 0.5264], ["Al", 0.835, 0.487, 0.5319], ["O", 0.3865, 0.3683, 0.8027], ["Al", 0.9473, 0.1348, 0.2922], ["O", 0.0677, 0.6381, 0.342], ["Al", 0.322, 0.745, 0.6277], ["O", 0.825, 0.1407, 0.7395], ["O", 0.8127, 0.7487, 0.8435], ["Nb", 0.4238, 0.9743, 0.4086], ["O", 0.3218, 0.3324, 0.7012], ["O", 0.6753, 0.6032, 0.4244], ["O", 0.9541, 0.99, 0.6758], ["O", 0.5734, 0.5517, 0.6902], ["O", 0.886, 0.5464, 0.2653], ["Nb", 0.1427, 0.3379, 0.396], ["O", 0.746, 0.5019, 0.8025], ["Nb", 0.678, 0.0331, 0.7018], ["O", 0.5511, 0.3255, 0.7321], ["Al", 0.8107, 0.2861, 0.6131], ["O", 0.9954, 0.9789, 0.4408], ["Nb", 0.6985, 0.5239, 0.7401], ["O", 0.1839, 0.6438, 0.6654], ["O", 0.0202, 0.5883, 0.5348], ["O", 0.7431, 0.9996, 0.6438], ["Nb", 0.4873, 0.5574, 0.4352], ["O", 0.3008, 0.6661, 0.5699], ["O", 0.346, 0.8999, 0.6495], ["Nb", 0.4693, 0.5384, 0.8373], ["O", 0.7614, 0.9927, 0.465], ["O", 0.5894, 0.6034, 0.7775], ["O", 0.5798, 0.1868, 0.4329], ["Nb", 0.972, 0.2373, 0.5176], ["O", 0.7551, 0.3656, 0.5744], ["O", 0.9161, 0.9533, 0.7723], ["O", 0.8626, 0.8715, 0.5885], ["Al", 0.5543, 0.2064, 0.6894], ["O", 0.4017, 0.1669, 0.6573], ["O", 0.5301, 0.0144, 0.3523], ["Nb", 0.4886, 0.6432, 0.5742], ["O", 0.0246, 0.3341, 0.9013], ["O", 0.352, 0.4518, 0.621], ["O", 0.8587, 0.5616, 0.9031], ["O", 0.9183, 0.6709, 0.633], ["Al", 0.8147, 0.6992, 0.5917], ["O", 0.6974, 0.2751, 0.3031], ["O", 0.9876, 0.6821, 0.4406], ["O", 0.8314, 0.6474, 0.3543], ["O", 0.2444, 0.2534, 0.3846], ["O", 0.1843, 0.1983, 0.8976], ["Al", 0.3765, 0.3373, 0.5126], ["Al", 0.059, 0.6623, 0.2784], ["Nb", 0.7564, 0.2851, 0.4334], ["O", 0.3011, 0.5008, 0.8643], ["O", 0.7743, 0.9901, 0.8274], ["O", 0.3612, 0.4996, 0.2422], ["Nb", 0.1895, 0.455, 0.2672], ["Al", 0.3241, 0.2072, 0.4283], ["O", 0.4899, 0.9399, 0.4662], ["O", 0.7699, 0.8637, 0.3753], ["O", 0.6172, 0.4933, 0.3071], ["O", 0.1034, 0.8706, 0.7076], ["Al", 0.6889, 0.1321, 0.3307], ["Al", 0.8136, 0.5731, 0.4192], ["O", 0.789, 0.1791, 0.386], ["O", 0.0357, 0.5751, 0.7383], ["O", 0.8883, 0.1945, 0.5856], ["O", 0.292, 0.8001, 0.3899], ["O", 0.1024, 0.8956, 0.5188], ["O", 0.69, 0.2018, 0.6599], ["O", 0.2912, 0.8127, 0.7508], ["O", 0.586, 0.5222, 0.879], ["O", 0.8289, 0.2582, 0.4942], ["O", 0.3128, 0.0947, 0.7506], ["O", 0.7913, 0.4282, 0.3827], ["O", 0.0968, 0.819, 0.2567], ["Nb", 0.7588, 0.4584, 0.3128], ["O", 0.2117, 0.6605, 0.4697], ["Al", 0.9591, 0.8829, 0.7209], ["O", 0.287, 0.4652, 0.4337], ["O", 0.6356, 0.6311, 0.594], ["O", 0.5647, 0.7412, 0.8354], ["O", 0.5755, 0.8106, 0.5451], ["Al", 0.721, 0.9102, 0.2613], ["Nb", 0.6785, 0.6722, 0.3449], ["O", 0.0475, 0.2792, 0.2573], ["Nb", 0.4076, 0.5333, 0.6865], ["Al", 0.0874, 0.0282, 0.4982], ["O", 0.3209, 0.0592, 0.4136], ["O", 0.4277, 0.5135, 0.5202], ["Nb", 0.1417, 0.3204, 0.8659], ["Al", 0.0116, 0.7289, 0.5065], ["O", 0.811, 0.7265, 0.7355], ["Nb", 0.9225, 0.0362, 0.6146], ["O", 0.0529, 0.2382, 0.8064], ["O", 0.457, 0.365, 0.4538], ["O", 0.9547, 0.4161, 0.6426], ["O", 0.2391, 0.1839, 0.487], ["Al", 0.3799, 0.2695, 0.752], ["Nb", 0.9796, 0.5701, 0.6715], ["Al", 0.7558, 0.5744, 0.8611], ["O", 0.5331, 0.7259, 0.4538], ["O", 0.3998, 0.2848, 0.5693], ["O", 0.5887, 0.8816, 0.2246], ["Nb", 0.2932, 0.945, 0.7118], ["O", 0.0502, 0.4511, 0.4095], ["O", 0.9071, 0.9873, 0.2554], ["O", 0.6858, 0.7563, 0.2867], ["O", 0.4932, 0.5916, 0.3664], ["O", 0.0169, 0.2183, 0.4479], ["O", 0.5225, 0.0539, 0.7206], ["O", 0.8428, 0.6502, 0.5334], ["O", 0.4497, 0.698, 0.644], ["O", 0.1167, 0.404, 0.5287], ["O", 0.7948, 0.4784, 0.6984], ["Al", 0.5949, 0.8795, 0.4848], ["O", 0.1502, 0.587, 0.2523], ["Al", 0.9079, 0.1001, 0.7863], ["O", 0.318, 0.5744, 0.7365], ["O", 0.9916, 0.1505, 0.3546], ["H", 0.4339, 0.489, 0.2555], ["H", 0.5259, 0.7897, 0.2155], ["H", 0.1885, 0.8884, 0.2511], ["H", 0.9556, 0.9393, 0.2498], ["H", 0.9029, 0.5099, 0.8986], ["H", 0.7089, 0.9985, 0.847], ["H", 0.9071, 0.8146, 0.8473], ["H", 0.1518, 0.1575, 0.9296]]}, "definitions": "The barrier for holes is the channel's valence edge less the insulator's, and that for electrons is the insulator's conduction edge less the channel's. By our own rule, the glass's valence edge passes over one filled level for every 20 anions, which in oxides usually puts it 0.2 to 0.7 eV under the highest, and with nitrogen can put it further. Its conduction edge passes over up to as many empty levels that are spread over fewer than ten atoms.", "run_times": ["r²SCAN and HSE06 on the channel in our DFT code, 2 runs (3 to 12 atoms): 24 to 45 s each on 16 vCPUs (AMD EPYC, Intel Xeon).", "melt, quench and vibrations of the glass with PET-MAD, 6 runs (108 atoms): 1,263 to 2,820 s each on 4 vCPUs (AMD EPYC, Intel Xeon).", "r²SCAN relaxation of the glass in our DFT code, 6 runs (108 atoms): 169 to 514 s each on 16 vCPUs (AMD EPYC, Intel Xeon).", "levels of the glass in our DFT code, once with HSE06 and twice with dielectric-dependent PBE0, 6 runs (108 atoms): 266 to 486 s each on 16 vCPUs (AMD EPYC, Intel Xeon).", "melt and quench of the film with PET-MAD, 16 runs (138 atoms): 1,612 to 2,773 s each on 4 vCPUs (AMD EPYC).", "relaxation of the sheet on the film with PET-MAD and D3, 16 runs (174 atoms): 408 to 718 s each on 4 vCPUs (AMD EPYC).", "r²SCAN+rVV10 relaxation of the stack in our DFT code, 16 runs (174 atoms): 78 to 182 s each on 16 vCPUs (AMD EPYC)."]}